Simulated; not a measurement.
{"formula": "Y3Cu7Zn2", "space_group": "R-3m", "property": "relaxed structure and formation energy", "method": {"name": "r²SCAN", "program": "dft", "known_error": "On alloys and other crystals with few anions or none in our tests, it missed measured formation enthalpies by 0.05 eV per atom and volumes by 1.5% on average. Its competing phases and elements may have used any of our builds. Put on one zero, their energies agreed within 0.13 meV per atom in nine of ten, but about one magnetic run in fifty ended in another state."}, "notes": ["A learned potential took the relaxation's first steps, and DFT finished it. No distortion of lower symmetry was looked for, except any that an order of spins or orbitals brings, so the crystal may be unstable against one.", "The hull is built from a list of measured and predicted phases of these elements, in the same method. Most of those were relaxed by a learned potential and then loosely by DFT, which in a few left the potential's cell as it was.", "In our tests the cohesive energies of 22 transition metals missed by 0.4 eV per atom on average, and a compound carries its elements' errors in proportion.", "The states at the Fermi level are averaged over about 0.1 eV.", "A label such as Y1 counts that element's sites, in the structure's order.", "The formation energy is relative to hcp Y (ferromagnetic in r²SCAN, unlike the real metal; the moments lower that metal by about 40 meV per Y atom), fcc Cu and hcp Zn.", "Our list of phases has no other structure of this formula, so none was compared."], "values": {"formation_energy_eV_per_atom": -0.232, "energy_above_hull_meV_per_atom": 39, "cohesive_energy_eV_per_atom": 3.78, "band_gap_eV": 0.0, "states_at_fermi_level_per_eV_per_atom": 0.54, "unenhanced_sommerfeld_coefficient_mJ_per_K2_per_mol_of_atoms": 1.26, "density_g_per_cm3": 7.29, "volume_Å3_per_atom": 15.98, "magnetic_order": "none", "dimensions_of_bonding": 3, "is_polar": false, "nearest_neighbours_Å": {"Cu–Zn": 2.51, "Cu–Cu": 2.56, "Y–Cu": 2.98, "Y–Zn": 3.0}, "neighbours": {"Y1": "6 Zn at 3.00 Å, 12 Cu at 3.30 Å and 2 Y at 3.50 Å", "Y2": "12 Cu (6 at 2.98, 3 at 3.06 and 3 at 3.08 Å) and 4 Y (3 at 3.24 and 1 at 3.50 Å)", "Cu1": "6 Cu at 2.56 Å and 6 Y at 3.06 Å [icosahedron]", "Cu2": "2 Zn at 2.51 and 2.54 Å, 5 Cu (1 at 2.56, 2 at 2.59 and 2 at 2.60 Å) and 5 Y (2 at 2.98, 1 at 3.08 and 2 at 3.30 Å) [icosahedron]", "Zn": "6 Cu (3 at 2.51 and 3 at 2.54 Å), 3 Y at 3.00 Å and 3 Zn at 3.00 Å"}, "lowest_mixture_of_other_formulas": [{"formula": "YCu5", "space_group": "P6/mmm", "share_of_atoms": 0.5, "formation_energy_eV_per_atom": -0.194, "structure_is_from": "the Materials Project"}, {"formula": "YCu2", "space_group": "Imma", "share_of_atoms": 0.25, "formation_energy_eV_per_atom": -0.244, "structure_is_from": "the Materials Project"}, {"formula": "YZn2", "space_group": "Imma", "share_of_atoms": 0.25, "formation_energy_eV_per_atom": -0.453, "structure_is_by_analogy": true}], "energy_above_that_mixture_meV_per_atom": 39}, "structure": {"cell": {"a": 5.188, "c": 24.682}, "sites": [["Y", "3a", 0, 0, 0], ["Y", "6c", 0, 0, 0.1418], ["Cu", "3b", 0, 0, 0.5], ["Cu", "18h", 0.1661, 0.8339, 0.4158], ["Zn", "6c", 0, 0, 0.3323]], "relaxed_in": "r²SCAN", "before_relaxation": {"source": "a calculated one from the Alexandria database", "space_group": "R-3m", "cell": {"a": 5.245, "c": 24.925}, "sites": [["Y", "3a", 0, 0, 0], ["Y", "6c", 0, 0, 0.1416], ["Cu", "3b", 0, 0, 0.5], ["Cu", "18h", 0.1666, 0.8334, 0.4162], ["Zn", "6c", 0, 0, 0.3326]]}}, "notes_on_the_results": {"notes": ["No lower state came from starting with parallel or opposed spins."]}, "run_times": {"relaxation_and_ground_state": ["The learned potential PET-MAD, first guess at the structure, which DFT may not use (12 atoms): 9 s on 4 vCPUs (Intel Xeon).", "r²SCAN single point, 9 runs (12 atoms): from 11 s (200 k-points, light settings) to 35 s (196 k-points, spin-polarised, light settings) on 4 vCPUs (Intel Xeon), summing to 3.2 min.", "r²SCAN single point, 3 runs (24 atoms, spin-polarised, light settings): from 18 s (98 k-points) to 25 s (100 k-points) on 16 vCPUs (Intel Xeon), summing to 61 s.", "r²SCAN relaxation, 2 runs (12 atoms, 4 steps): 7 s (196 k-points) and 15 s (500 k-points) on 16 vCPUs (Intel Xeon).", "r²SCAN single point with band energies (12 atoms, 256 k-points, bands at 150 k-points): 14 s on 16 vCPUs (Intel Xeon).", "Together these used 39 vCPU-minutes."]}}